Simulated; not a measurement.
{"formula": "Er3CuSnS7", "space_group": "P6_3", "property": "electronic permittivity and Born charges", "method": {"name": "HSE06 perturbation theory, with the ions held, on the structure from r²SCAN", "program": "our DFT code", "known_error": "In our tests of HSE06 on 19 crystals without moments, the electronic permittivity was typically 2% from the measured one, and at worst 35% too low, but no tested crystal had 4f in the core."}, "notes": ["The indices and the reflectance, at normal incidence, hold well below the gap and above the vibrations, and the polarisability is by Clausius and Mossotti's relation.", "Tensors have x along a and y in the plane of a and b, and a Born tensor is that of the atom at its site's listed position, with a row for each direction of the field. An element's sites are numbered in the structure's order.", "The structure's stability wasn't tested in HSE06.", "The values leave out spin–orbit coupling.", "The remaining notes are on the crystal's structure and ground state.", "Er is calculated as trivalent, with its 4f electrons held in the core, so their moment and levels are left out. Its PAW file is pslibrary's, regenerated with an added f projector that was set by agreement with VASP.", "r²SCAN puts Cu's and Ag's filled d levels too high, so such a compound's gap is typically 0.6 to 1.1 eV too narrow, and can close.", "The ground state's values with spin–orbit coupling are our DFT code's without it, plus the changes that VASP finds in r²SCAN, since our DFT code can't add it with our PAW files that hold 4f electrons in the core."], "caution": "Some of these results are doubtful; see the notes after them.", "structure": {"cell": {"a": 9.634, "c": 6.234}, "sites": [["Er", "6c", 0.1553, 0.3604, 0], ["Cu", "2a", 0, 0, 0.1217], ["Sn", "2b", "1/3", "2/3", 0.4358], ["S", "2b", "1/3", "2/3", 0.8182], ["S", "6c", 0.0817, 0.5592, 0.2521], ["S", "6c", 0.1191, 0.2628, 0.5859]], "relaxed_in": "r²SCAN", "starting_structure": "a calculated one from the Materials Project"}, "values": {"electronic_permittivity": 6.71, "refractive_index": 2.59, "principal_refractive_indices": [2.59, 2.59, 2.59], "birefringence": 0.0, "reflectance_below_the_gap": 0.196, "electronic_polarisability_Å3_per_formula_unit": 39.2, "electronic_permittivity_tensor": [[6.71, 0, 0], [0, 6.71, 0], [0, 0, 6.71]], "born_charges_e": [{"site": "Er", "mean": 3.99, "tensor": [[3.51, -0.07, 0.18], [0.04, 4.71, 0.36], [0.08, -0.22, 3.75]]}, {"site": "Cu", "mean": 0.32, "tensor": [[0.36, -0.03, 0], [0.03, 0.36, 0], [0, 0, 0.24]]}, {"site": "Sn", "mean": 3.41, "tensor": [[3.32, 0.09, 0], [-0.09, 3.32, 0], [0, 0, 3.59]]}, {"site": "S1", "mean": -2.21, "tensor": [[-2.1, -0.06, 0], [0.06, -2.1, 0], [0, 0, -2.41]]}, {"site": "S2", "mean": -2.21, "tensor": [[-2.36, 0.15, 0.11], [0.16, -2.27, -0.07], [0.42, 0.01, -2.0]]}, {"site": "S3", "mean": -2.29, "tensor": [[-2.86, -0.02, 0.11], [-0.13, -1.78, -0.34], [0.1, -0.22, -2.22]]}]}, "ground_state": {"method": "r²SCAN", "program": "our DFT code", "energy_above_hull_meV_per_atom": 31, "magnetic_order_without_4f_moments": "none"}, "notes_on_the_results": {"notes": ["The field's k-mesh was a little too coarse. So HSE06's response is corrected by two thirds of the change that r²SCAN shows from that mesh to a converged one, since HSE06's electronic permittivity changed by about that share in our tests. Uncorrected, the mean electronic permittivity is 6.57."]}, "run_times": {"this_property": ["Our DFT code, HSE06 single point (24 atoms, 12 k-points): 2.2 min on 16 vCPUs (Intel Xeon).", "Our DFT code, HSE06 DFPT permittivity and Born charges with their ground state (24 atoms, 12 k-points): 10 min on 32 vCPUs (Intel Xeon).", "Our DFT code, r²SCAN DFPT permittivity and Born charges with their ground state, 2 runs (24 atoms): 2.3 min (12 k-points) and 13 min (45 k-points, 288-point k-mesh for the field's response in a reduced basis) on 16 vCPUs (Intel Xeon).", "Together these used 10 vCPU-hours."]}}